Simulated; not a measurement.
{"formula": "NaBNH5", "space_group": "Pbca", "property": "orbital make-up of the electronic states", "method": {"name": "r²SCAN+rVV10, with Löwdin's projections of the states", "program": "our DFT code", "known_error": "In our tests on 61 crystals, our DFT code and VASP agreed within 0.05 eV on a centre and 1 point on a share nine times in ten, but another choice of orbitals often changes a share by 10 to 60% of itself, and typically moves a centre by 0.1 eV, or by 0.3 for an early metal's d and 0.7 for a metal's p."}, "notes": ["Our DFT code projects the states on free atoms' orbitals, made orthogonal by Löwdin's method, and our own script averages over energy, so counts and shares are approximate.", "A shell's centre is the mean energy of the middle 80% of its filled states, over all its element's atoms, and its marks are the means around their 10% and 90% points. Its count includes its share of the bonds, so a formally empty shell has one too.", "What a shell has below the lowest energy that is counted, as in the 2s bands of N, O and F, is left out, so its count can be short.", "Energies are from the valence-band top, and states are counted down to −12 eV. A shell may have gaps between its marks, so its centre is a mean and needn't be a level. Weight in a distant band can pull a mark far out, and the centre too.", "The shares of the highest filled and the lowest empty state are means over any states that are degenerate with them. Those within 0.3 eV can differ, since a flatter band nearby can outweigh that state.", "The remaining notes are on the crystal's structure and ground state.", "The gap in r²SCAN+rVV10 is typically 20 to 30% too narrow, by our tests."], "caution": "Some of these results are doubtful; see the notes after them.", "structure": {"cell": {"a": 5.531, "b": 7.218, "c": 14.15}, "sites": [["Na", "8c", 0.0791, 0.0403, 0.1679], ["B", "8c", 0.053, 0.5914, 0.8577], ["N", "8c", 0.236, 0.0756, 0.9275], ["H", "8c", 0.006, 0.5648, 0.1701], ["H", "8c", 0.116, 0.6832, 0.788], ["H", "8c", 0.1345, 0.1658, 0.6106], ["H", "8c", 0.1819, 0.2013, 0.9518], ["H", "8c", 0.22, 0.5013, 0.9859]], "relaxed_in": "r²SCAN+rVV10", "starting_structure": "a measured one from the Crystallography Open Database"}, "values": {"filled_shells": {"B 2p": {"electrons_per_atom": 2.4, "centre_eV": -2.91, "lower_mark_eV": -4.9, "upper_mark_eV": -1.6}, "N 2p": {"electrons_per_atom": 4.3, "centre_eV": -3.58, "lower_mark_eV": -7.0, "upper_mark_eV": -0.2}, "H 1s": {"electrons_per_atom": 0.8, "centre_eV": -3.99, "lower_mark_eV": -7.6, "upper_mark_eV": -1.0}}, "shares_within_0.3_eV_of_the_valence_band_top_percent": {"N 2p": 64, "H 1s": 22, "B 2p": 6, "the rest": 7}, "shares_within_0.3_eV_of_the_conduction_band_bottom_percent": {"B 2p": 26, "H 1s": 23, "N 2p": 2, "the rest": 49}, "shares_of_the_highest_filled_state_percent": {"N 2p": 62, "H 1s": 24, "B 2p": 7, "the rest": 6}, "shares_of_the_lowest_empty_state_percent": {"B 2p": 28, "H 1s": 23, "N 2p": 1, "the rest": 48}}, "ground_state": {"method": "r²SCAN+rVV10", "program": "our DFT code", "energy_above_hull_meV_per_atom": 36, "magnetic_order": "none"}, "notes_on_the_results": {"notes": ["The rest of the states lies in shells that aren't named, such as most elements' outer s, or in no orbital, as between the atoms. At the conduction-band bottom it is so large that the named shells are a poor description. Most metals' empty p shells aren't projected on, so their neighbours' counts and shares take in part of that weight.", "The remaining notes are on the crystal's structure and ground state.", "Its volume ends 7% smaller than in the measured structure from which it began. The calculation leaves out thermal and zero-point expansion."]}, "run_times": {"this_property": ["Our DFT code, r²SCAN+rVV10 single point with density of states (64 atoms, 60 k-points, 320-point k-mesh for the density of states): 62 s on 16 vCPUs (AMD EPYC)."]}}